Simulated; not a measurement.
{"material": "amorphous B₅₉N₄₁ at 3.317 g/cm³", "family": "covalent amorphous films", "design": {"base": "B", "second": "N", "second_percent": 41, "third": null, "third_percent": 0, "fourth": null, "fourth_percent": 0, "packing": 98}, "nominal_atomic_percent": {"B": 59.0, "N": 41.0}, "method": "One cell of this glass, which learned potentials quenched from the melt and DFT then relaxed. One cell's values scatter about the glass's. Springs hindered gas molecules from forming while it was hot, and where there is Si they also hinder any O from bonding to C or H. The density is an input. So fast a quench leaves far more dangling bonds than a real film has, and the composition may really crystallise or unmix. VASP then calculated the cells in r²SCAN+rVV10 at one k-point, without spin. A cell counts as relaxed if no force is over 0.15 eV/Å. A learned potential proposes how the ions follow a strain or a field, and directions in which it slides are pinned. That can leave one cell's modulus a fifth too high. The moduli are Voigt's averages, an upper bound. Neighbours are counted within 0.4 Å of the sum of their covalent radii but not across four-membered rings, and their means are over the atoms other than hydrogen. The mean bond length averages each kind of bond's median, and leaves out bonds to hydrogen. The formation energy is from the elements' crystals and molecules, whose runs had their own cutoff and k-meshes, with no correction. The electrons' responses are plain r²SCAN's. The spectrum is of independent electrons on a finer mesh, with the empty bands raised by HSE06's shift. The index is at 633 nm, from ε∞ in a finite field, with that spectrum's dispersion. A defect's absorption can pull a cell's index below √ε∞.", "check_against_measurements": {"summary": "Against measurements on deposited films, at their measured densities, this method's mean error, and its root-mean-square error in a change, were: Young's modulus 15% high and 31% (9 cases, and 4 with no value); index 31% high and 76% (10 cases, and 7 with no value); dielectric constant κ 4% low and 23% (13 cases, and 1 with no value). Over amorphous materials of all sorts, they were 1% high and 2% for 50 bond lengths, and 1% high and 13% for 53 coordination numbers. The index did no better than predicting no change. No formation energy or thermal conductivity was compared.", "properties": {"Young's modulus": {"bar": "missed, with an error in a change of 31%, against a bar of 22% and 143% for predicting no change", "least_change_taken_as_resolved": "37%"}, "dielectric constant κ": {"bar": "missed, with an error in a change of 23%, against a bar of 15% and 40% for predicting no change", "least_change_taken_as_resolved": "27%"}, "mean bond length": {"bar": "missed, with an error in a change of 2.7% among films, against a bar of 2% and 22% for predicting no change", "least_change_taken_as_resolved": "4%"}, "mean coordination number": {"bar": "missed, with an error in a change of 13% (15% among films), against a bar of 10% and 69% for predicting no change", "least_change_taken_as_resolved": "17%"}}, "failed": {"refractive index": "an error in a change of 76%, against a bar of 3.5% and 18% for predicting no change"}}, "atoms_in_the_cell": {"B": 59, "N": 41}, "density_g_per_cm3": 3.317, "youngs_modulus_gpa": 633.094, "mean_coordination": 4.18, "mean_bond_length_angstrom": 1.579, "formation_energy_ev_per_atom": -0.567, "pressure_gpa": 28.895, "bulk_modulus_gpa": 387.134, "shear_modulus_gpa": 257.891, "hse06_gap_between_levels_at_gamma_ev": 1.434, "failures": ["It gave no response to a field. Its ε∞ was very uneven or far too large, as a level in the gap can make it, and is left out."], "structure_from_the_learned_potential": {"cubic_cell_side_angstrom": 8.466, "positions_angstrom": {"B": [[4.169, 4.664, 1.827], [1.806, 5.61, 7.025], [4.615, 0.51, 4.851], [0.937, 3.237, 5.267], [5.151, 3.715, 6.544], [3.407, 5.688, 7.924], [2.798, 4.644, 3.988], [5.956, 3.74, 0.271], [1.871, 4.107, 6.418], [2.187, 3.719, 0.681], [1.074, 0.081, 6.379], [4.546, 8.027, 7.597], [2.454, 0.324, 4.33], [7.191, 4.069, 7.45], [3.465, 2.372, 3.033], [4.696, 5.821, 5.287], [2.389, 5.766, 1.753], [8.167, 1.602, 4.191], [0.488, 5.266, 3.846], [8.018, 2.707, 0.901], [5.771, 7.007, 4.526], [1.369, 3.667, 2.176], [1.167, 4.208, 7.981], [0.568, 1.601, 5.628], [2.305, 7.844, 0.335], [6.09, 5.589, 2.293], [4.38, 7.141, 1.331], [5.046, 3.978, 3.953], [6.935, 0.567, 4.094], [0.074, 0.625, 8.429], [7.158, 8.139, 7.03], [0.778, 5.8, 8.382], [4.159, 0.568, 1.487], [2.02, 1.699, 7.527], [7.932, 0.406, 1.996], [3.88, 2.014, 8.022], [1.865, 1.591, 1.454], [7.195, 1.744, 6.006], [0.146, 6.295, 6.266], [5.436, 8.151, 2.437], [1.9, 8.215, 2.904], [7.358, 5.669, 3.297], [6.084, 5.966, 6.928], [8.219, 7.024, 3.913], [3.736, 0.152, 6.263], [5.887, 2.063, 2.281], [6.795, 7.017, 0.493], [7.733, 3.098, 3.453], [2.137, 6.575, 5.459], [5.837, 2.529, 4.847], [0.877, 2.812, 6.917], [3.478, 7.071, 3.574], [5.949, 1.671, 8.25], [3.363, 2.458, 5.399], [7.217, 4.499, 5.272], [5.973, 5.332, 4.165], [7.721, 4.949, 1.886], [1.247, 1.453, 3.821], [0.251, 7.046, 1.422]], "N": [[7.831, 8.046, 0.719], [4.446, 1.835, 2.126], [3.301, 5.982, 4.677], [7.913, 5.83, 0.73], [0.763, 6.337, 4.858], [3.174, 4.808, 0.729], [6.685, 3.318, 6.062], [8.406, 4.029, 4.503], [8.388, 3.372, 7.968], [3.617, 6.364, 2.295], [5.509, 4.605, 1.379], [2.585, 2.319, 0.338], [0.417, 7.754, 2.743], [4.828, 5.236, 6.726], [7.397, 5.392, 6.51], [3.268, 1.623, 6.664], [7.147, 1.099, 7.399], [1.45, 0.312, 7.829], [6.08, 7.265, 7.551], [1.931, 2.36, 2.773], [2.371, 3.644, 5.118], [8.278, 3.607, 2.074], [1.688, 4.973, 2.945], [3.825, 3.929, 3.137], [4.62, 3.219, 5.28], [6.561, 0.683, 2.593], [2.339, 8.045, 5.669], [5.835, 6.918, 1.629], [3.702, 7.116, 8.431], [3.497, 1.444, 4.307], [0.327, 1.458, 1.181], [6.546, 2.45, 0.925], [4.719, 0.784, 0.032], [2.559, 0.251, 1.59], [6.187, 3.018, 3.47], [8.349, 7.66, 6.558], [4.769, 7.845, 3.796], [1.535, 6.662, 0.86], [7.036, 7.646, 4.492], [5.006, 2.97, 7.803], [5.987, 1.143, 5.113]]}}, "structure_relaxed_by_dft": {"cubic_cell_side_angstrom": 8.466, "positions_angstrom": {"B": [[4.156, 4.425, 1.764], [1.853, 5.595, 7.042], [4.644, 0.476, 4.897], [0.931, 3.159, 5.207], [5.186, 3.668, 6.537], [3.406, 5.712, 7.927], [2.775, 4.637, 3.982], [5.959, 3.754, 0.243], [1.843, 4.092, 6.384], [2.131, 3.746, 0.685], [1.061, 0.102, 6.357], [4.559, 8.018, 7.618], [2.48, 0.314, 4.347], [7.195, 4.096, 7.448], [3.463, 2.375, 3.044], [4.617, 5.673, 5.296], [2.415, 5.766, 1.789], [8.189, 1.587, 4.0], [0.495, 5.28, 3.883], [8.016, 2.757, 0.907], [5.838, 6.948, 4.348], [1.351, 3.692, 2.181], [1.179, 4.198, 7.905], [0.515, 1.549, 5.577], [2.306, 7.861, 0.334], [6.014, 5.575, 2.289], [4.349, 7.139, 1.362], [5.019, 3.956, 3.971], [6.978, 0.559, 3.987], [0.054, 0.665, 8.427], [7.138, 8.134, 7.041], [0.81, 5.789, 8.408], [4.148, 0.631, 1.477], [1.985, 1.707, 7.514], [7.904, 0.473, 1.966], [3.87, 2.023, 8.016], [1.86, 1.615, 1.457], [7.226, 1.737, 6.064], [0.156, 6.296, 6.295], [5.396, 8.185, 2.403], [1.964, 8.248, 2.897], [7.253, 5.817, 3.4], [6.108, 5.929, 7.001], [8.464, 7.077, 3.942], [3.746, 0.119, 6.266], [5.872, 2.108, 2.261], [6.799, 7.033, 0.518], [7.729, 3.101, 3.434], [2.162, 6.551, 5.557], [5.839, 2.457, 4.817], [0.854, 2.796, 6.903], [3.483, 7.095, 3.625], [5.951, 1.667, 8.276], [3.372, 2.426, 5.4], [7.207, 4.488, 5.305], [5.932, 5.306, 4.261], [7.649, 4.994, 1.847], [1.287, 1.5, 3.857], [0.283, 7.099, 1.423]], "N": [[7.836, 8.056, 0.747], [4.43, 1.924, 2.079], [3.297, 5.965, 4.704], [7.901, 5.839, 0.715], [0.805, 6.327, 4.894], [3.174, 4.802, 0.754], [6.688, 3.299, 6.102], [8.385, 4.043, 4.504], [8.379, 3.402, 7.955], [3.537, 6.477, 2.34], [5.498, 4.589, 1.385], [2.554, 2.333, 0.332], [0.524, 7.755, 2.748], [4.814, 5.267, 6.719], [7.408, 5.394, 6.518], [3.257, 1.619, 6.673], [7.144, 1.088, 7.445], [1.426, 0.323, 7.827], [6.072, 7.255, 7.577], [1.936, 2.378, 2.779], [2.368, 3.634, 5.112], [8.244, 3.693, 2.091], [1.675, 4.989, 2.969], [3.818, 3.933, 3.154], [4.633, 3.176, 5.281], [6.514, 0.705, 2.54], [2.347, 8.029, 5.684], [5.819, 6.924, 1.648], [3.711, 7.122, 8.461], [3.537, 1.422, 4.294], [0.312, 1.506, 1.189], [6.551, 2.484, 0.917], [4.723, 0.795, 0.038], [2.564, 0.28, 1.588], [6.175, 3.035, 3.486], [8.312, 7.658, 6.529], [4.805, 7.818, 3.825], [1.526, 6.669, 0.845], [7.12, 7.508, 4.251], [4.977, 3.0, 7.805], [6.078, 1.07, 5.089]]}}, "run_times": ["melt and quenches on learned NEPs in LAMMPS, and an anneal on PET-MAD-S 1.6, 6 runs (100 atoms): 5,653 to 6,043 s each on 4 vCPUs (AMD EPYC).", "r²SCAN+rVV10 relaxation in VASP, 5 runs (100 atoms): 535 to 827 s each on 16 vCPUs (AMD EPYC, Intel Xeon).", "r²SCAN response to a field in VASP, 3 runs (100 atoms): 504 to 991 s each on 16 vCPUs (AMD EPYC).", "r²SCAN+rVV10 force constants in VASP, with no result: 211 s on 16 vCPUs (Intel Xeon).", "r²SCAN+rVV10 elastic constants in VASP, 5 runs (100 atoms): 571 to 1,517 s each on 16 vCPUs (AMD EPYC, Intel Xeon).", "HSE06 levels in VASP, 4 runs (100 atoms): 44 to 72 s each on 16 vCPUs (AMD EPYC, Intel Xeon).", "r²SCAN optical spectrum in VASP, 4 runs (100 atoms): 119 to 255 s each on 16 vCPUs (AMD EPYC, Intel Xeon).", "r²SCAN response to a field in VASP, with no result: 1,116 s on 16 vCPUs (Intel Xeon).", "r²SCAN+rVV10 force constants in VASP, 2 runs (100 atoms): 379 to 518 s each on 16 vCPUs (AMD EPYC, Intel Xeon)."]}